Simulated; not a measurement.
{"formula": "MgInGaF6", "space_group": "P312", "property": "Seebeck coefficient against doping and temperature", "of": {"carriers": "electrons"}, "method": {"name": "Boltzmann equation at a constant relaxation time, on r²SCAN's bands with spin–orbit coupling", "program": "The DFT code and BoltzTraP2 26.3.1", "known_error": "In our only tests with gaps over 1 eV in r²SCAN, on three oxides and TiCoSb, whose gaps reach 2.2 eV, it fell short of all 14 measured coefficients, typically by a third."}, "notes": ["BoltzTraP2 interpolated the bands from 124 k-points that symmetry leaves distinct, and misses further points near the edges by about 1 meV.", "Each mass is that of one parabolic band with as many electrons and the same conductivity or Seebeck coefficient.", "The values without an axis are for grains of all orientations side by side.", "While one sign of carrier conducts, the coefficient depends on how the relaxation time changes with energy, and not on its length. The second set of values has scattering in proportion to the density of states, which in doped crystals missed measurements by more, nearly always falling short, and sometimes had the wrong sign.", "The highest power factor is sought among the dopings of 10¹⁷ to 10²¹ per cm³ that give the coefficient the carriers' own sign, and leave the Fermi level within 0.5 eV of the gap.", "Doping only moves the Fermi level in the static crystal's bands, which is crude at 10²¹ per cm³. Phonon drag and polarons are left out, and whether the crystal can be so doped or so heated isn't calculated.", "The remaining notes are on the crystal's structure and ground state.", "The gap of a halide in r²SCAN is typically 25 to 35% too narrow, by our tests."], "values": {"net_doping_per_cm3": [1e+18, 1e+19, 1e+20, 1e+21], "seebeck_coefficient_microvolt_per_K": {"300 K": [-588, -391, -201, -62], "600 K": [-678, -480, -285, -112], "900 K": [-728, -529, -332, -147]}, "seebeck_coefficient_with_scattering_by_density_of_states_microvolt_per_K": {"300 K": [-535, -338, -156, -30], "600 K": [-623, -425, -232, -66], "900 K": [-674, -475, -279, -100]}, "seebeck_coefficient_by_axis_microvolt_per_K": {"a": {"300 K": [-588, -390, -201, -61], "600 K": [-677, -478, -283, -109], "900 K": [-725, -527, -330, -144]}, "c": {"300 K": [-589, -392, -202, -64], "600 K": [-681, -483, -288, -118], "900 K": [-733, -535, -338, -154]}}, "conductivity_over_relaxation_time_1e18_per_ohm_m_s": {"300 K": [0.034, 0.34, 3.3, 30], "600 K": [0.031, 0.31, 3.1, 28], "900 K": [0.028, 0.28, 2.8, 25]}, "conductivity_over_relaxation_time_by_axis_1e18_per_ohm_m_s": {"a": {"300 K": [0.036, 0.36, 3.5, 31], "600 K": [0.033, 0.33, 3.2, 29], "900 K": [0.029, 0.29, 2.9, 26]}, "c": {"300 K": [0.03, 0.3, 3.0, 27], "600 K": [0.028, 0.28, 2.8, 25], "900 K": [0.026, 0.26, 2.5, 24]}}, "fermi_level_above_the_conduction_band_bottom_eV": {"300 K": [-0.11, -0.05, 0.02, 0.16], "600 K": [-0.28, -0.16, -0.04, 0.14], "900 K": [-0.47, -0.29, -0.11, 0.11]}, "conductivity_mass_in_electron_masses": {"300 K": [0.83, 0.83, 0.84, 0.95], "600 K": [0.9, 0.9, 0.91, 1.0], "900 K": [1.0, 1.0, 1.0, 1.1]}, "seebeck_mass_in_electron_masses": {"300 K": [2.1, 2.1, 2.1, 2.1], "600 K": [2.1, 2.1, 2.1, 2.1], "900 K": [2.0, 2.0, 2.0, 2.0]}, "highest_power_factor_over_relaxation_time_1e10_W_per_m_K2_s": {"300 K": 15, "600 K": 37, "900 K": 55}, "doping_at_that_power_factor_per_cm3": {"300 K": 2e+20, "600 K": 6e+20, "900 K": 8e+20}, "seebeck_coefficient_at_that_power_factor_microvolt_per_K": {"300 K": -138, "600 K": -150, "900 K": -167}, "gap_of_these_bands_eV": 4.13}, "structure": {"cell": {"a": 5.213, "c": 5.99}, "sites": [["Mg", "1a", 0, 0, 0], ["In", "1d", "1/3", "2/3", 0.5], ["Ga", "1e", "2/3", "1/3", 0], ["F", "6l", 0.3464, 0.0515, 0.823]], "relaxed_in": "r²SCAN", "starting_structure": "a calculated one from the Alexandria database"}, "ground_state": {"method": "r²SCAN", "program": "dft", "energy_above_hull_meV_per_atom": 34, "magnetic_order": "none"}, "notes_on_the_results": {"notes": ["The bands have a gap of 4.13 eV, against a gap of 4.14 eV without spin–orbit coupling.", "Within 0.3 eV of their bottom, the conduction bands have minima at M (3 valleys) and at A (one valley). Valleys with a barrier of under 15 meV between them count as one."]}, "run_times": {"this_property": ["r²SCAN+SOC single point with band energies, 2 runs (9 atoms, 81 k-points): 11 s (bands at 44 k-points) and 18 s (bands at 113 k-points) on 16 vCPUs (AMD EPYC).", "r²SCAN+SOC single point with band energies (9 atoms, 81 k-points, bands at 3 k-points): 12 s on 4 vCPUs (AMD EPYC).", "BoltzTraP2, band interpolation and Boltzmann transport (9 atoms, 6 bands, 124 irreducible k-points): 6 s on 4 vCPUs (Intel Xeon).", "BoltzTraP2, band interpolation and search for valleys (9 atoms, 6 bands, 124 irreducible k-points): 3 s on 4 vCPUs (Intel Xeon).", "Together these used 9.1 vCPU-minutes."]}}